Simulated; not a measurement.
{"formula": "La3AgSn", "space_group": "C2/m", "property": "electric field gradients and quadrupole couplings", "method": {"name": "r²SCAN", "program": "dft", "known_error": "These runs use the DFT code's usual PAW data, as the ground state did."}, "notes": ["The gradients are for atoms at rest. Vzz is the tensor's principal value of largest size. A coupling is the size of eQVzz/h, for the isotope's tabulated quadrupole moment Q (Stone, IAEA, INDC(NDS)-0833, 2021). A site's number counts its element's sites in the structure's order.", "Spin–orbit coupling is left out, which can move the gradients at and beside Sn. In our tests it moved some heavy elements' by next to nothing, and Bi's in Bi₂Se₃ by over half.", "The gradients are those of the magnetic state, whose order, uneven filling of the orbitals or slight distortion can give a site a gradient or an asymmetry that the structure's symmetry forbids. Where it makes a site's atoms differ, the largest is given. An NQR line leaves out the hyperfine field of that order, which would split it."], "caution": "Some of these results are doubtful; see the notes after them.", "values": {"sites": {"La1": {"Vzz_1e21_V_per_m2": 10.9, "asymmetry": 0.13, "Vzz_axis": "towards a neighbouring La", "isotope": "139La", "quadrupole_coupling_size_MHz": 54.3, "highest_NQR_line_MHz": 11.6}, "La2": {"Vzz_1e21_V_per_m2": 5.52, "asymmetry": 0.0, "Vzz_axis": "at 31° to its shortest bond (to Ag)", "isotope": "139La", "quadrupole_coupling_size_MHz": 27.5, "highest_NQR_line_MHz": 5.9}, "La3": {"Vzz_1e21_V_per_m2": -2.07, "asymmetry": 0.35, "Vzz_axis": "at 79° to its shortest bond (to Ag)", "isotope": "139La", "quadrupole_coupling_size_MHz": 10.3, "highest_NQR_line_MHz": 2.18}, "Ag": {"Vzz_1e21_V_per_m2": 5.34, "asymmetry": 0.39}, "Sn": {"Vzz_1e21_V_per_m2": 12.5, "asymmetry": 0.34}}}, "structure": {"cell": {"a": 17.397, "b": 4.99, "c": 7.198, "beta": 93.87}, "sites": [["La", "4i", 0.0153, 0, 0.2798], ["La", "4i", 0.216, 0, 0.6523], ["La", "4i", 0.3897, 0, 0.9933], ["Ag", "4i", 0.2146, 0, 0.0996], ["Sn", "4i", 0.401, 0, 0.4715]], "relaxed_in": "r²SCAN", "starting_structure": "a calculated one from the Alexandria database"}, "ground_state": {"method": "r²SCAN", "program": "dft", "energy_above_hull_meV_per_atom": 87, "magnetic_order": "ferromagnetic", "kind_of_order_is_decided_in_this_method": false}, "notes_on_the_results": {"notes": ["At Ag and Sn, a coarser mesh of k-points may change the gradient by up to a quarter, or by 0.04 × 10²¹ V/m² where it is small.", "The remaining notes are on the crystal's structure and ground state.", "The magnetic order is undecided, since the lowest states are too close to rank with confidence. DFT often gives a metal weak moments that the real one lacks, so this one's may not be real."]}, "run_times": {"this_property": ["r²SCAN single point with electric field gradients (10 atoms, 1,440 k-points, spin-polarised): 13 min on 16 vCPUs (Intel Xeon).", "r²SCAN single point with electric field gradients on a coarser k-mesh as a check (10 atoms, 648 k-points, spin-polarised): 6.3 min on 16 vCPUs (Intel Xeon).", "Together these used 5.2 vCPU-hours."]}}